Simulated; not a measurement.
{"title": "He dissolved in Ni, between its sites and at its vacancies", "series": ["He in elemental metals, at vacancies", "He in elemental metals, between the sites", "Light impurities in Ni, at vacancies", "Light impurities in Ni, between the sites"], "method": "Plane-wave PAW DFT in VASP 6.6.1, in a neutral periodic cell of the ideal crystal, of fixed size, with no spin–orbit coupling. The crystal is treated as wholly ferromagnetic, even above its Curie point, and RPBE leads since r²SCAN overstates such metals' magnetism. No other magnetic order was tried. The learned potentials PET-MAD-S 1.6 and PET-OMAD-S 1.0 proposed structures and shaped the optimiser's steps, and give none of the values. RPBE relaxed them with quicker settings: a coarse 2×2×2 k-mesh, a smearing of 0.2 eV, a cutoff of 400 eV, and softer PAW datasets, some with fewer semicore shells. Those also gave the guest's force constants, by central differences with the host held still. Its final energies are single points at 500 eV, with the recommended or harder datasets, on a 6×6×6 mesh in the coarse mesh's density (Harris's energy), extrapolated from a smearing of 0.1 eV to none. For those each structure was given any symmetry that it had within 0.1 Å, and stretched to those datasets' lattice, which was relaxed at 800 eV. r²SCAN and PBEsol gave single points at those structures on the coarse mesh, stretched to each one's own lattice, and take RPBE's correction for the mesh and its force constants. Each relaxed its own gases and elements.", "search": "Each potential relaxed the guest from starts all over the crystal and within 2.8 Å of each vacancy, and shook the lowest forms. RPBE screened the unlike low ones by single points, and relaxed the likeliest. A lower form can be missed, and the guest meets no other defect or guest. Twenty random cases were searched again, harder and from another seed but with the same potentials. They gave no lower interstitial, and one trap that was 0.04 eV lower. ", "definitions": "A solution energy is that of putting one guest atom in the crystal, in the lowest form found, and is positive where that costs energy. It's static unless it has the zero-point energies, of the guest and the gas alone. At a vacancy the guest may take the empty site or lie beside it, and the removed atom joins the host. A binding energy is that gained when an interstitial guest meets a vacancy that is already there. A solubility is the guests per host atom in equilibrium with 1 bar of each named gas, for an ideal gas and guests that don't meet. Above about −2 it only says how far the guest's activity must fall for the solution to be dilute, and any compound that the guest forms with the host would cap it. Values at a temperature count the guest's own harmonic vibrations and its equivalent places, but not the host's vibrations, expansion, melting or changes of phase, which can be worth a decade or two. A relaxation volume is the defect's swelling of the crystal at a fixed shape: the rise in the cell's pressure times its volume, over the bulk modulus for an even scaling of the perfect crystal. A free crystal's can differ much where the crystal is anisotropic or its atoms shift under pressure, and a small one even in sign. The strain energy is roughly what the even swelling would release, and hasn't been taken off.", "known_errors": "The main method was set against measurements of helium in metals, few of which are the metals of chips: 3 vacancies' binding or dissociation energies were off by 18% on average (0.52 eV, at worst 0.86, and 3 too high), and their changes between hosts by 21%, with the right sign in 3 of the 3 large ones. That had too few cases for a verdict. Any other quantity here is unchecked. In tests, a still finer mesh moved solution and binding energies by up to 0.07 eV (6%) in eight cases, harder datasets at 600 eV by up to 0.04 eV (1%) in six, and a self-consistent density moved five solution energies by up to 0.03 eV (1%). Seventeen metals' vacancies were within 3% of a second program's. The fine mesh's own correction can be 0.6 eV (20 to 60%), so the other methods, which borrow it, aren't wholly independent. The cell's size wasn't tested. Relaxation volumes come from the coarse mesh, and were up to 12% off for five interstitials, and probably about 20% for copper's vacancy, though one doubtful test gave 50%.", "host": {"name": "Ni", "structure": "face-centred cubic", "space_group": "Fm-3m (225)", "RPBE lattice constants, Å": [3.554, 3.554, 3.554], "RPBE bulk modulus, under a uniform stretch with no relaxation, GPa": 175, "supercell": "108 sites, about 10 Å or more from their images", "moment, μB per atom": {"RPBE": 0.66, "r²SCAN": 0.73, "PBEsol": 0.61}}, "forms": {"as an interstitial": {"solution energy, eV": {"from He gas": {"static": {"RPBE": 4.65, "r²SCAN": 4.75, "PBEsol": 4.6}, "with zero-point energies": {"RPBE": 4.73, "r²SCAN": 4.83, "PBEsol": 4.67}}}, "agreement": "RPBE, r²SCAN and PBEsol put the static solution energy from He gas from 4.60 to 4.75 eV, a spread of 3% of RPBE's value.", "log₁₀ of the solubility in this form": {"under He": {"100 °C": {"RPBE": -69.0, "r²SCAN": -70.3, "PBEsol": -68.2}, "400 °C": {"RPBE": -40.8, "r²SCAN": -41.5, "PBEsol": -40.3}, "800 °C": {"RPBE": -27.6, "r²SCAN": -28.1, "PBEsol": -27.4}}}, "RPBE's lowest form": {"form": "The guest lies 1.54 Å from the nearest site, which is one of Ni.", "guest's nearest atoms' distances, Å": {"Ni": [1.79, 1.79, 1.79, 1.79]}, "guest's Bader charge, e": -0.12, "guest's Bader volume, Å³": 3.6, "guest's moment, μB": 0.01, "change in the cell's moment, μB": -0.5, "quanta of the guest's vibrations, meV": [49, 49, 49], "relaxation volume, Å³": 9.1, "strain energy of the fixed cell, eV": 0.04, "atoms around the guest (x y z from it, Å)": "Ni 1.03 1.03 1.03; Ni -1.03 -1.03 1.03; Ni 1.03 -1.03 -1.03; Ni -1.03 1.03 -1.03; Ni 0.89 0.89 -2.67; Ni -0.89 -0.89 -2.67; Ni 0.89 -0.89 2.67; Ni -0.89 0.89 2.67; Ni -2.67 0.89 0.89; Ni 2.67 -0.89 0.89; Ni 0.89 -2.67 0.89; Ni -0.89 2.67 0.89; Ni -2.67 -0.89 -0.89; Ni 2.67 0.89 -0.89; Ni 0.89 2.67 -0.89; Ni -0.89 -2.67 -0.89"}}, "at a vacancy": {"lone vacancy's formation energy, eV": {"RPBE": 1.36, "r²SCAN": 1.52, "PBEsol": 1.6}, "solution energy, with the making of the vacancy, eV": {"from He gas": {"static": {"RPBE": 3.29, "r²SCAN": 3.48, "PBEsol": 3.47}, "with zero-point energies": {"RPBE": 3.37, "r²SCAN": 3.56, "PBEsol": 3.55}}}, "binding energy, eV": {"static": {"RPBE": 2.72, "r²SCAN": 2.79, "PBEsol": 2.72}, "with zero-point energies": {"RPBE": 2.72, "r²SCAN": 2.79, "PBEsol": 2.72}}, "agreement": "RPBE, r²SCAN and PBEsol put the static binding energy from 2.72 to 2.79 eV, a spread of 3% of RPBE's value.", "log₁₀ of the vacancies per host atom that would trap half of the guests": {"100 °C": {"RPBE": -36.4, "r²SCAN": -37.4, "PBEsol": -36.4}, "400 °C": {"RPBE": -20.0, "r²SCAN": -20.6, "PBEsol": -20.0}, "800 °C": {"RPBE": -12.4, "r²SCAN": -12.8, "PBEsol": -12.4}}, "log₁₀ of the solubility in this form, with vacancies in equilibrium": {"under He": {"100 °C": {"RPBE": -50.9, "r²SCAN": -53.5, "PBEsol": -53.3}, "400 °C": {"RPBE": -30.9, "r²SCAN": -32.3, "PBEsol": -32.2}, "800 °C": {"RPBE": -21.6, "r²SCAN": -22.5, "PBEsol": -22.4}}}, "in RPBE": {"form": "The guest is on a site of Ni, 0.0 Å from its centre.", "guest's nearest atoms' distances, Å": {"Ni": [2.54, 2.54, 2.54, 2.54, 2.54, 2.54, 2.54, 2.54, 2.54, 2.54, 2.54, 2.54]}, "guest's Bader charge, e": -0.1, "guest's Bader volume, Å³": 5.2, "guest's moment, μB": -0.01, "change in the cell's moment, μB": -0.9, "quanta of the guest's vibrations, meV": [50, 50, 50], "relaxation volume, Å³": 0.7, "strain energy of the fixed cell, eV": 0.0, "atoms around the guest (x y z from it, Å)": "Ni -1.79 -1.79 0.00; Ni -1.79 1.79 0.00; Ni 1.79 -1.79 0.00; Ni 1.79 1.79 0.00; Ni 0.00 -1.79 -1.79; Ni 0.00 1.79 -1.79; Ni -1.79 0.00 -1.79; Ni 1.79 0.00 -1.79; Ni 0.00 -1.79 1.79; Ni 0.00 1.79 1.79; Ni -1.79 0.00 1.79; Ni 1.79 0.00 1.79"}}}, "run_times": ["a perfect crystal, relaxed in r²SCAN in VASP, 2 runs (1 atoms): 64 to 125 s each on 32 vCPUs (AMD EPYC).", "a perfect crystal, relaxed in PBEsol in VASP, 2 runs (1 atoms): 43 to 77 s each on 32 vCPUs (AMD EPYC, Intel Xeon).", "a perfect crystal, relaxed in RPBE in VASP, 3 runs (1 atoms): 54 to 93 s each on 32 vCPUs (AMD EPYC).", "a reference gas, relaxed in r²SCAN in VASP, with its vibrations (1 atoms): 48 s on 16 vCPUs (AMD EPYC).", "a reference gas, relaxed in PBEsol in VASP, with its vibrations (1 atoms): 33 s on 16 vCPUs (AMD EPYC).", "a reference gas, relaxed in RPBE in VASP, with its vibrations (1 atoms): 43 s on 16 vCPUs (AMD EPYC).", "single points in RPBE in VASP, with Bader charges by critic2, and RPBE's levels on the fine mesh, 5 runs (107 to 109 atoms): 2,336 to 6,232 s each on 32 vCPUs (AMD EPYC, Intel Xeon).", "a r²SCAN single point in VASP, on the coarse mesh, 5 runs (107 to 109 atoms): 3,184 to 6,547 s each on 16 vCPUs (AMD EPYC).", "a PBEsol single point in VASP, on the coarse mesh, 5 runs (107 to 109 atoms): 1,724 to 2,088 s each on 16 vCPUs (AMD EPYC, Intel Xeon).", "a search for forms and paths with the learned potential PET-MAD-S 1.6, which only proposes structures (109 atoms): 3,199 s on 8 vCPUs (AMD EPYC).", "a search for forms and paths with the learned potential PET-OMAD-S 1.0, which only proposes structures (109 atoms): 752 s on 8 vCPUs (AMD EPYC).", "the choice of the next runs, with any further paths from the learned potential PET-MAD-S 1.6, 4 runs: 2 to 3 s each on 4 vCPUs (AMD EPYC, Intel Xeon).", "a RPBE single point in VASP, to screen a proposed structure, 8 runs (109 atoms): 1,053 to 3,366 s each on 16 vCPUs (AMD EPYC, Intel Xeon).", "a RPBE relaxation in VASP, with the guest's force constants, 4 runs (108 to 109 atoms): 2,453 to 9,640 s each on 32 vCPUs (AMD EPYC, Intel Xeon).", "a RPBE search for a saddle in VASP, with the guest's force constants and a descent to its ends, 3 runs (109 atoms): 3,036 to 4,636 s each on 32 vCPUs (AMD EPYC, Intel Xeon).", "a search for single sites' forms with the learned potential PET-MAD-S 1.6, which only proposes structures (107 atoms): 148 s on 4 vCPUs (AMD EPYC).", "a search for single sites' forms with the learned potential PET-OMat-S 1.0, which only proposes structures (107 atoms): 85 s on 4 vCPUs (AMD EPYC).", "a RPBE relaxation in VASP (107 atoms): 1,691 s on 32 vCPUs (AMD EPYC).", "a search for the guest's forms at a vacancy with the learned potential PET-MAD-S 1.6, which only proposes structures (108 atoms): 1,104 s on 8 vCPUs (AMD EPYC).", "a search for the guest's forms at a vacancy with the learned potential PET-OMAD-S 1.0, which only proposes structures (108 atoms): 110 s on 8 vCPUs (AMD EPYC)."]}